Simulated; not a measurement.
{"formula": "Ce2HoYN4", "space_group": "P2/m", "property": "magnetic ground state among collinear orders", "method": {"name": "r²SCAN", "program": "our DFT code", "known_error": "On compounds of Ce, Yb and the actinides in our tests, it told rightly whether a magnet has a net moment or is an antiferromagnet in 29 of 41, and gave moments to 30 of 43 that have no magnetic order. Its competing phases and elements may have used any of our builds. Put on one zero, their energies agreed within 0.13 meV per atom in nine of ten, but about one magnetic run in fifty ended in another state."}, "notes": ["The moments are spins alone, and a site's is that within a sphere whose radius is about 0.4 of its atom's shortest bond.", "A label such as Ce1 counts that element's sites, in the structure's order.", "Ho is calculated as trivalent, with its 4f electrons held in the core, so their moment and levels are left out. Its PAW file is pslibrary's, regenerated with an added f projector that was set by agreement with VASP.", "r²SCAN leaves the 4f electron of trivalent Ce at the Fermi level, which can make an insulator a metal. A partly filled 4f shell has several states in r²SCAN, and a calculation can end in one that is up to 0.1 eV per atom above the lowest.", "r²SCAN can give a metal moments that are too large, or that the real one lacks, and can choose the wrong order.", "The moment on Ce is the spin alone, without the orbital moment, which opposes the spin and is usually larger."], "caution": "Some of these results are doubtful; see the notes after them.", "values": {"magnetic_order_without_the_4f_moments_of_Ho": "antiferromagnetic", "kind_of_order_is_decided_in_this_method": false, "net_moment_without_the_4f_moments_of_Ho_μB_per_formula_unit": 0.0, "site_moments_without_the_4f_moments_of_Ho_μB": {"Ce1": [0.53, -0.53], "Ce2": [0.56, -0.56]}, "list_of_orders": [{"order": "the ground state's order (spins opposed in none of the Ce1–Ce1 pairs at 3.51 Å, none of the Ce1–Ce2 pairs at 3.51 Å, none of the Ce1–Ce1 pairs at 6.09 Å and all at 6.11 Å)", "energy_meV_per_magnetic_atom": -3.6}, {"order": "parallel spins", "energy_meV_per_magnetic_atom": 0}, {"order": "spins opposed in none of the Ce1–Ce1 pairs at 3.51 Å, half of the Ce1–Ce2 pairs at 3.51 Å, all of the Ce1–Ce1 pairs at 6.09 Å and all at 6.11 Å", "energy_meV_per_magnetic_atom": 8.2}, {"order": "spins opposed in all of the Ce1–Ce1 pairs at 3.51 Å, half of the Ce1–Ce2 pairs at 3.51 Å, all of the Ce1–Ce1 pairs at 6.09 Å and all at 6.11 Å", "energy_meV_per_magnetic_atom": 15.4}]}, "structure": {"cell": {"a": 6.085, "b": 3.513, "c": 6.111, "beta": 109.37}, "sites": [["Ce", "1a", 0, 0, 0], ["Ce", "1e", 0.5, 0.5, 0], ["Ho", "1f", 0, 0.5, 0.5], ["Y", "1g", 0.5, 0, 0.5], ["N", "2m", 0.2463, 0, 0.743], ["N", "2n", 0.2506, 0.5, 0.2561]], "relaxed_in": "r²SCAN", "starting_structure": "a calculated one from the Alexandria database"}, "ground_state": {"method": "r²SCAN", "program": "our DFT code", "energy_above_hull_meV_per_atom": 19}, "notes_on_the_results": {"notes": ["By their coarse meshes of k-points, the list's energies can be several meV off.", "The magnetic order is undecided, since the lowest states are too close to rank with confidence. One of them has a net moment of 1.3 μB per formula unit, and the values are for another. Spins are parallel out to 6.09 Å, and opposed in all of the Ce1–Ce1 pairs at 6.11 Å and in all of the Ce2–Ce2 pairs at 6.11 Å. The spins form alternating (001) layers, 5.8 Å apart.", "This is the lowest state found from 13 collinear starts. The list's distances and energies, per Ce, are from rougher runs with fewer k-points, on the structure relaxed from parallel spins. With the full k-points, and relaxed only where that promised a gain, this state lies 2.9 meV per Ce below parallel spins. Relaxing this order promised next to no gain, so its structure is the one to which the parallel start relaxed. The list leaves out further states, from +9.9 up."]}}